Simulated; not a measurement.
{"formula": "CaB3O3(OH)5·4H2O", "space_group": "P2_1/c", "property": "relaxed structure and ground state", "method": {"name": "SCAN", "program": "VASP 6.6.1", "in_general": "The crystal is relaxed with density functional theory in VASP, a plane-wave PAW code, using SCAN, a meta-GGA functional, with spin. DFT starts from a learned potential's guess (PET-MAD or PET-OMat) where that lies near the starting structure, and from the starting structure too where the guess goes far. A few collinear magnetic orders are tried wherever a moment survives, and the relaxation keeps the starting symmetry unless such an order lowers it. All this is at 0 K, for perfectly ordered crystals, without zero-point energy, spin–orbit coupling, a Hubbard U or long-range dispersion forces. VASP gives the energies, forces and stresses, and our own optimiser moves the atoms and the cell, with the stress corrected for the finite cutoff."}, "caution": "Some of these results are doubtful; see the notes after them.", "values": {"volume_Å3_per_atom": 8.1, "density_g_per_cm3": 1.96, "formation_energy_eV_per_atom": -1.658, "band_gap_eV": 5.77, "least_direct_gap_eV": 5.77, "magnetic_order": "none"}, "structure": {"cell": {"a": 8.307, "b": 11.285, "c": 10.883, "beta": 112.91}, "sites": [["Ca", "4e", 0.1404, 0.1424, 0.018], ["H", "4e", 0.0376, 0.6997, 0.7975], ["H", "4e", 0.2005, 0.7198, 0.0262], ["H", "4e", 0.1964, 0.049, 0.4198], ["H", "4e", 0.1675, 0.098, 0.5917], ["H", "4e", 0.2837, 0.1033, 0.2874], ["H", "4e", 0.3328, 0.597, 0.649], ["H", "4e", 0.349, 0.5888, 0.8468], ["H", "4e", 0.3485, 0.1422, 0.5936], ["H", "4e", 0.3856, 0.079, 0.8994], ["H", "4e", 0.3727, 0.7227, 0.8317], ["H", "4e", 0.3402, 0.2368, 0.3059], ["H", "4e", 0.45, 0.637, 0.1978], ["H", "4e", 0.5015, 0.6528, 0.4839], ["B", "4e", 0.0142, 0.5249, 0.7503], ["B", "4e", 0.187, 0.6107, 0.444], ["B", "4e", 0.2396, 0.5828, 0.2323], ["O", "4e", 0.0008, 0.651, 0.7175], ["O", "4e", 0.0347, 0.5367, 0.3771], ["O", "4e", 0.103, -0.0074, 0.6816], ["O", "4e", 0.1176, 0.7253, 0.4643], ["O", "4e", 0.194, 0.4951, 0.8412], ["O", "4e", 0.2208, 0.1495, 0.5448], ["O", "4e", 0.2923, 0.6276, 0.3593], ["O", "4e", 0.3275, 0.6105, 0.1525], ["O", "4e", 0.2967, 0.5507, 0.5671], ["O", "4e", 0.3345, 0.1681, 0.2497], ["O", "4e", 0.3838, 0.1542, 0.9414], ["O", "4e", 0.425, 0.6468, 0.8262]], "relaxed_in": "SCAN", "starting_structure": "one from the Crystallography Open Database (Clark, Acta Crystallographica, 1959, doi:10.1107/S0365110X59000457), to which we added H by geometry", "before_relaxation": {"space_group": "P2_1/c", "cell": {"a": 8.405, "b": 12.06, "c": 10.63, "beta": 114}, "sites": [["Ca", "4e", 0.16, 0.129, 0.022], ["H", "4e", 0.0565, 0.7186, 0.7778], ["H", "4e", 0.154, 0.7328, 0.0218], ["H", "4e", 0.2016, 0.0012, 0.4505], ["H", "4e", 0.2063, 0.1214, 0.6147], ["H", "4e", 0.2621, 0.113, 0.2819], ["H", "4e", 0.3215, 0.5918, 0.6401], ["H", "4e", 0.3351, 0.6268, 0.8426], ["H", "4e", 0.3404, 0.1774, 0.5594], ["H", "4e", 0.3449, 0.0835, 0.882], ["H", "4e", 0.3817, 0.7485, 0.8033], ["H", "4e", 0.3879, 0.2204, 0.3163], ["H", "4e", 0.4121, 0.5927, 0.134], ["H", "4e", 0.4874, 0.6446, 0.5036], ["B", "4e", 0.024, 0.533, 0.768], ["B", "4e", 0.165, 0.608, 0.427], ["B", "4e", 0.211, 0.578, 0.206], ["O", "4e", 0.01, 0.652, 0.72], ["O", "4e", 0.018, 0.532, 0.361], ["O", "4e", 0.081, 0.01, 0.664], ["O", "4e", 0.088, 0.708, 0.457], ["O", "4e", 0.213, 0.514, 0.863], ["O", "4e", 0.216, 0.166, 0.54], ["O", "4e", 0.248, 0.631, 0.326], ["O", "4e", 0.29, 0.601, 0.123], ["O", "4e", 0.296, 0.56, 0.548], ["O", "4e", 0.356, 0.15, 0.264], ["O", "4e", 0.385, 0.149, 0.943], ["O", "4e", 0.414, 0.669, 0.812]]}}, "notes_on_the_results": {"notes": ["Relaxed CaB₃O₃(OH)₅·4H₂O: space group P2_1/c, 116 atoms in the primitive cell, 8.10 Å³ per atom, 1.96 g/cm³", "Neighbours: Ca has 8 O at 2.37 to 2.49 Å. H1, H2, H4, H6, H10, H11 and H13 have 1 O at 0.97 to 0.98 Å, and face 1 O at 1.75 to 1.88 Å (O–H···O 165 to 174°). H3, H5, H7, H8 and H12 have 1 O at 0.98 to 1.01 Å, and face 1 O at 1.57 to 1.74 Å (O–H···O 166 to 177°). H9 has 1 O at 0.97 Å, and faces 1 O at 2.44 Å (O–H···O 149°). B1 and B2 have 4 O at 1.45 to 1.51 Å. B3 has 3 O (1 at 1.35 and 2 at 1.37 Å). O1, O4 and O9 have 1 H at 0.97 to 0.98 Å, 1 B at 1.46 to 1.47 Å and 1 Ca at 2.37 to 2.49 Å. O2 has 2 B at 1.45 and 1.46 Å (128° apart) and 2 Ca at 2.48 Å. O3 and O7 have 2 B at 1.35 to 1.51 Å (122 to 124° apart). O5 and O8 have 1 H at 0.98 to 0.99 Å and 1 B at 1.37 to 1.47 Å. O6, O10 and O11 have 2 H at 0.97 to 1.01 Å (101 to 106° apart) and 1 Ca at 2.42 to 2.47 Å. O12 has 2 H at 0.97 and 0.99 Å (103° apart). The shortest Ca–Ca distance is 3.90 Å.", "The strongest bonds, judged by their lengths, form separate Ca₂H₂₂B₆O₂₂ and H₂O groups, and the shortest contact between those is H–O at 1.65 Å. Between atoms other than H it is O–O at 2.62 Å.", "DFT ends in this structure from the starting structure. From a learned potential's guess it ends with 108 of the 116 atoms over 0.15 Å from their places here, by up to 0.99 Å for H, in a cell that is strained by up to 6%. That is 318 meV lower for all 116 atoms together, though on another k-mesh.", "Formation energy: −1.658 eV per atom, from fcc Ca (space group Fm-3m), H₂ molecules, α-rhombohedral B (space group R-3m) and O₂ molecules.", "Magnetism: no moments survive from a start with parallel spins.", "Band gap (SCAN): 5.77 eV, direct, at Γ."]}, "run_times": {"this_calculation": ["The learned potential PET-MAD, first guess at the structure, which DFT may not use (116 atoms): 77 s on 4 vCPUs (AMD EPYC).", "VASP, SCAN single point, 2 runs (116 atoms, 6 k-points, spin-polarised, light settings): 29 to 38 min each on 16 vCPUs (AMD EPYC).", "The learned potential PET-OMat, finite-difference Hessian to precondition DFT's relaxation, 6 runs (116 atoms): 50 to 68 s each on 4 vCPUs (AMD EPYC), summing to 6.1 min.", "VASP, SCAN relaxation, 3 runs (116 atoms): from 77 min (4 k-points, 14 steps) to 2.4 h (6 k-points, 15 steps) on 16 vCPUs (AMD EPYC), summing to 5.3 h.", "VASP, SCAN relaxation, 2 runs (116 atoms, 24 k-points): 1.9 h (10 steps) and 3.4 h (15 steps) on 32 vCPUs (AMD EPYC).", "VASP, SCAN relaxation, unconverged (116 atoms, 4 k-points, 26 steps): 3.9 h on 16 vCPUs (AMD EPYC).", "VASP, SCAN single point with band energies (116 atoms, 12 k-points, bands at 60 k-points): 1.8 h on 16 vCPUs (AMD EPYC).", "Together these used 365 vCPU-hours."]}}